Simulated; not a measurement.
{"material": "amorphous Al₀.₈Ti₀.₂O₁.₆ on GaN", "family": "amorphous insulators on GaN and silicon carbide", "design": {"channel": "GaN", "host": "Al", "guest": "Ti", "share": 0.2, "nitrogen": 0}, "what": "one cell of amorphous Al₀.₈Ti₀.₂O₁.₆", "formula": "Al36Ti9O72", "method": "Quenched from the melt with the learned potential PET-MAD, which also gave the vibrations, and relaxed with its cell in r²SCAN (our DFT code). The gap with vibrations is from one snapshot, so its difference from the gap at rest is noisy. A gap is at Γ. It passes over one filled level for every 20 anions, and up to as many empty ones that are spread over fewer than ten atoms. Our DFT code is version 0.2.0, and VASP is version 6.6.1, in our patched build r10. PET-MAD gives forces in two ways, as the gradient of its energy and by a quicker direct prediction, which needn't agree with it. This cell was quenched with the gradient, and the glasses in the method's own check against measurements with the direct forces. The optical permittivity is from r²SCAN in VASP.", "check_against_measurements": {"summary": "Barriers for holes were compared with 18 photoemission values from three groups, mostly of simple oxides on GaN. A change of insulator within one group's values was 0.63 eV off, against 1.03 eV for predicting no change, but among the metal oxides alone it was hardly better than predicting no change. Barriers for electrons failed the same check (1.6 eV off, no better than no change), and oxynitrides, the interface's own dipole and the other properties are unchecked.", "properties": {"barrier for holes": {"bar": "missed, with an error in a change of 0.63 eV, where 0.5 was allowed and predicting no change gives 1.03", "least_change_taken_as_resolved": "0.65 eV"}}, "failed": {"barrier for electrons": "an error in a change of 1.63 eV, against a bar of 0.50 and 1.60 for predicting no change"}}, "known_limit": "Against 12 measured cases on GaN and SiC, ten of this method's conduction edges were within about 0.8 eV, as often high as low. MgO's was about 3 eV too low, and that of an oxide of Al and Ti 1.5 eV too high. So a change in the barrier for electrons between insulators was no better than predicting none.", "caveats": ["By our own rule, a cell is partly crystallised if its cations' strongest Bragg peak is over half a perfect crystal's. Glassy ones have 0.15 to 0.4 of it, and some lie between.", "The hybrid's gaps of these glasses can miss those of real films by about 2 eV either way. Silica's is 9.9 eV against a measured 8.9 (Afanas'ev and Stesmans, 2000), and MgO's barriers on GaN are 2.3 eV for holes and 0.1 for electrons, against a measured 1.2 and 2.8 (Supardan and colleagues, 2019)."], "quench_ps": 13.8, "partly_crystallised": false, "density_g_cm3": 3.059, "optical_permittivity_zz": 3.031, "gap_ev": {"r2scan": 4.071, "hse06": 5.415, "dielectric_dependent_pbe0": 7.04, "dielectric_dependent_pbe0_with_vibrations": 6.978}, "cations": {"Al": {"anions_around": 4.444, "median_bond_angstrom": 1.805}, "Ti": {"anions_around": 4.889, "median_bond_angstrom": 1.893}}, "largest_force_left_ev_angstrom": 0.026, "structure_from_learned_potential": {"lattice_angstrom": [[11.181, 0.0, 0.0], [0.0, 11.181, 0.0], [0.0, 0.0, 11.181]], "sites_fractional": [["Al", 0.4191, 0.1865, 0.5315], ["O", 0.8194, 0.2966, 0.0019], ["Al", 0.9727, 0.3155, 0.6644], ["O", 0.5071, 0.9859, 0.7728], ["O", 0.5508, 0.6027, 0.5182], ["O", 0.5905, 0.401, 0.6654], ["O", 0.834, 0.9159, 0.1886], ["Al", 0.691, 0.3787, 0.949], ["O", 0.303, 0.0106, 0.6233], ["Al", 0.4004, 0.6431, 0.0885], ["O", 0.7469, 0.683, 0.6546], ["O", 0.2292, 0.3413, 0.3392], ["O", 0.5082, 0.7381, 0.3078], ["O", 0.9311, 0.5126, 0.1021], ["Al", 0.0987, 0.1845, 0.1368], ["O", 0.4558, 0.2346, 0.162], ["O", 0.6786, 0.5271, 0.8908], ["O", 0.5862, 0.4809, 0.3115], ["O", 0.4493, 0.1996, 0.6947], ["O", 0.8747, 0.8566, 0.7516], ["O", 0.4054, 0.596, 0.9378], ["O", 0.9337, 0.5861, 0.8626], ["O", 0.0163, 0.9367, 0.3754], ["O", 0.4092, 0.0916, 0.9392], ["O", 0.6124, 0.1836, 0.3182], ["Al", 0.0356, 0.5548, 0.9802], ["Ti", 0.6115, 0.3358, 0.2276], ["O", 0.1246, 0.7118, 0.7568], ["Al", 0.1884, 0.8008, 0.0663], ["Al", 0.9259, 0.5864, 0.2455], ["Ti", 0.0768, 0.8439, 0.8365], ["O", 0.7642, 0.6636, 0.2405], ["Al", 0.2924, 0.8844, 0.5226], ["O", 0.2588, 0.2421, 0.5562], ["O", 0.155, 0.8004, 0.5205], ["O", 0.6179, 0.2871, 0.8462], ["Al", 0.001, 0.7853, 0.4338], ["Al", 0.8277, 0.8007, 0.2871], ["O", 0.1684, 0.5298, 0.5514], ["O", 0.8838, 0.9799, 0.5728], ["O", 0.9788, 0.3646, 0.5124], ["Al", 0.889, 0.3606, 0.1324], ["Al", 0.6149, 0.6252, 0.2409], ["O", 0.5368, 0.6873, 0.7707], ["Al", 0.8546, 0.3363, 0.3978], ["O", 0.4712, 0.9834, 0.194], ["O", 0.2909, 0.8994, 0.3566], ["O", 0.0901, 0.5406, 0.3115], ["Al", 0.8061, 0.893, 0.8963], ["O", 0.1166, 0.3645, 0.7201], ["Al", 0.4363, 0.6717, 0.4344], ["O", 0.1189, 0.0965, 0.4823], ["O", 0.9742, 0.7304, 0.2856], ["Al", 0.9312, 0.0244, 0.7163], ["Al", 0.6012, 0.0324, 0.6527], ["Al", 0.4084, 0.8555, 0.2503], ["Al", 0.5678, 0.669, 0.931], ["Al", 0.7044, 0.2934, 0.7075], ["Al", 0.3734, 0.0808, 0.7743], ["O", 0.5501, 0.0879, 0.5128], ["O", 0.8513, 0.1682, 0.4195], ["Al", 0.3767, 0.2169, 0.0281], ["Al", 0.0195, 0.5112, 0.4566], ["Al", 0.4735, 0.1196, 0.2709], ["O", 0.2167, 0.2203, 0.0354], ["O", 0.0199, 0.305, 0.1848], ["O", 0.9797, 0.0943, 0.0728], ["O", 0.3329, 0.5772, 0.375], ["O", 0.1112, 0.902, 0.1594], ["O", 0.4922, 0.8118, 0.9677], ["O", 0.6138, 0.3897, 0.0822], ["O", 0.8558, 0.0605, 0.8502], ["O", 0.3661, 0.1354, 0.3867], ["O", 0.5569, 0.6359, 0.0977], ["O", 0.1995, 0.8775, 0.93], ["O", 0.0008, 0.1612, 0.6607], ["O", 0.7126, 0.3333, 0.4799], ["Al", 0.8072, 0.8364, 0.6012], ["O", 0.781, 0.3319, 0.2445], ["Ti", 0.2395, 0.4867, 0.2817], ["Ti", 0.5786, 0.434, 0.5021], ["Ti", 0.1641, 0.2846, 0.8767], ["O", 0.8322, 0.8052, 0.4458], ["O", 0.9879, 0.6529, 0.5293], ["Ti", 0.5796, 0.7307, 0.6342], ["Ti", 0.5274, 0.9614, 0.9476], ["O", 0.4147, 0.7847, 0.5425], ["O", 0.8407, 0.3581, 0.732], ["O", 0.9504, 0.8681, 0.966], ["O", 0.4598, 0.3377, 0.4815], ["O", 0.6554, 0.8869, 0.6181], ["O", 0.3572, 0.433, 0.7149], ["O", 0.0839, 0.9698, 0.7288], ["O", 0.7115, 0.1501, 0.6411], ["O", 0.0189, 0.247, 0.8954], ["Al", 0.312, 0.4759, 0.9675], ["Al", 0.6888, 0.1692, 0.4646], ["O", 0.2296, 0.1569, 0.7847], ["O", 0.3825, 0.3387, 0.9205], ["Ti", 0.7893, 0.6264, 0.8136], ["O", 0.3177, 0.5087, 0.1282], ["Al", 0.9616, 0.0615, 0.4638], ["O", 0.158, 0.451, 0.9402], ["Al", 0.8994, 0.1659, 0.9542], ["Al", 0.1521, 0.9625, 0.2994], ["Al", 0.9619, 0.9387, 0.1075], ["Al", 0.4764, 0.3387, 0.7732], ["O", 0.6821, 0.9733, 0.9605], ["O", 0.3238, 0.7685, 0.1458], ["O", 0.1651, 0.1142, 0.2601], ["O", 0.1174, 0.6699, 0.0369], ["Al", 0.1592, 0.0999, 0.6449], ["Ti", 0.2412, 0.3972, 0.6182], ["O", 0.8847, 0.4915, 0.3654], ["Al", 0.2177, 0.1944, 0.3942], ["Al", 0.123, 0.6725, 0.6095], ["O", 0.7277, 0.7457, 0.9076]]}, "structure_after_r2scan": {"lattice_angstrom": [[11.044, 0.081, 0.112], [0.081, 11.202, 0.01], [0.112, 0.01, 11.208]], "sites_fractional": [["Al", 0.4172, 0.1825, 0.5341], ["O", 0.8163, 0.2977, 0.0049], ["Al", 0.9734, 0.3154, 0.6627], ["O", 0.5091, 0.9862, 0.7763], ["O", 0.5512, 0.6017, 0.5205], ["O", 0.5894, 0.3993, 0.6663], ["O", 0.8336, 0.916, 0.1875], ["Al", 0.6863, 0.379, 0.9505], ["O", 0.3065, 0.0116, 0.6211], ["Al", 0.3999, 0.6352, 0.0952], ["O", 0.7491, 0.6844, 0.6545], ["O", 0.2284, 0.3411, 0.3493], ["O", 0.5116, 0.739, 0.3088], ["O", 0.9335, 0.5123, 0.1025], ["Al", 0.0956, 0.1853, 0.139], ["O", 0.4513, 0.2338, 0.163], ["O", 0.6751, 0.5271, 0.8927], ["O", 0.5831, 0.4829, 0.3127], ["O", 0.4485, 0.1979, 0.6969], ["O", 0.8726, 0.8604, 0.7501], ["O", 0.405, 0.5963, 0.9427], ["O", 0.9334, 0.5851, 0.862], ["O", 0.0176, 0.9363, 0.3696], ["O", 0.406, 0.0927, 0.9421], ["O", 0.6125, 0.1832, 0.3166], ["Al", 0.0356, 0.5586, 0.979], ["Ti", 0.6082, 0.337, 0.23], ["O", 0.1254, 0.7118, 0.7533], ["Al", 0.1936, 0.8006, 0.0616], ["Al", 0.9276, 0.5865, 0.246], ["Ti", 0.0823, 0.8447, 0.8353], ["O", 0.7669, 0.6638, 0.2402], ["Al", 0.2919, 0.8868, 0.52], ["O", 0.2546, 0.236, 0.5606], ["O", 0.1546, 0.8011, 0.5175], ["O", 0.6169, 0.2868, 0.8478], ["Al", 0.0029, 0.7861, 0.4304], ["Al", 0.8281, 0.8014, 0.2862], ["O", 0.1678, 0.5285, 0.5497], ["O", 0.8874, 0.9796, 0.5715], ["O", 0.9792, 0.3631, 0.5105], ["Al", 0.8872, 0.3622, 0.132], ["Al", 0.6169, 0.6245, 0.2407], ["O", 0.537, 0.6874, 0.7718], ["Al", 0.8568, 0.336, 0.3939], ["O", 0.4744, 0.9823, 0.1908], ["O", 0.2931, 0.8996, 0.3538], ["O", 0.0914, 0.5402, 0.3115], ["Al", 0.8068, 0.8916, 0.8967], ["O", 0.1161, 0.3648, 0.7187], ["Al", 0.4382, 0.6723, 0.4353], ["O", 0.1191, 0.0929, 0.4813], ["O", 0.977, 0.7301, 0.2833], ["Al", 0.9309, 0.0244, 0.7154], ["Al", 0.602, 0.0335, 0.6538], ["Al", 0.4119, 0.8538, 0.2469], ["Al", 0.5665, 0.6697, 0.9323], ["Al", 0.705, 0.2925, 0.7092], ["Al", 0.373, 0.0799, 0.7789], ["O", 0.5528, 0.0881, 0.5136], ["O", 0.8531, 0.1678, 0.4155], ["Al", 0.3737, 0.2184, 0.03], ["Al", 0.0179, 0.5107, 0.4574], ["Al", 0.475, 0.1181, 0.2685], ["O", 0.2122, 0.2253, 0.0362], ["O", 0.0127, 0.302, 0.1955], ["O", 0.9786, 0.0958, 0.0731], ["O", 0.3354, 0.5796, 0.3736], ["O", 0.115, 0.9046, 0.1535], ["O", 0.4928, 0.8137, 0.9673], ["O", 0.6072, 0.3906, 0.0844], ["O", 0.856, 0.0623, 0.8508], ["O", 0.3683, 0.1342, 0.388], ["O", 0.5581, 0.6353, 0.099], ["O", 0.2079, 0.8764, 0.9247], ["O", 0.0016, 0.1619, 0.6631], ["O", 0.7108, 0.3322, 0.4768], ["Al", 0.8083, 0.8372, 0.6005], ["O", 0.7776, 0.3362, 0.2448], ["Ti", 0.2424, 0.4845, 0.2868], ["Ti", 0.5759, 0.4325, 0.5043], ["Ti", 0.162, 0.2868, 0.8749], ["O", 0.8316, 0.8078, 0.4441], ["O", 0.9873, 0.6545, 0.5272], ["Ti", 0.5801, 0.731, 0.6344], ["Ti", 0.5273, 0.9626, 0.9516], ["O", 0.4137, 0.7849, 0.5424], ["O", 0.8398, 0.3608, 0.7312], ["O", 0.953, 0.8692, 0.9643], ["O", 0.454, 0.3379, 0.4877], ["O", 0.6538, 0.8869, 0.6166], ["O", 0.354, 0.4321, 0.7158], ["O", 0.0863, 0.9693, 0.7279], ["O", 0.7127, 0.1506, 0.6414], ["O", 0.0156, 0.2505, 0.8971], ["Al", 0.3101, 0.4768, 0.9673], ["Al", 0.6896, 0.1689, 0.4623], ["O", 0.2272, 0.1552, 0.7873], ["O", 0.3812, 0.3388, 0.9206], ["Ti", 0.7877, 0.624, 0.8125], ["O", 0.3154, 0.5025, 0.1297], ["Al", 0.9626, 0.059, 0.4592], ["O", 0.1566, 0.4529, 0.9384], ["Al", 0.8969, 0.166, 0.9549], ["Al", 0.1552, 0.9622, 0.2935], ["Al", 0.9629, 0.9399, 0.1053], ["Al", 0.4742, 0.3367, 0.774], ["O", 0.6837, 0.9726, 0.9656], ["O", 0.326, 0.766, 0.1461], ["O", 0.1677, 0.1148, 0.2587], ["O", 0.1189, 0.673, 0.032], ["Al", 0.1609, 0.102, 0.6441], ["Ti", 0.2434, 0.3958, 0.6146], ["O", 0.8839, 0.4922, 0.3658], ["Al", 0.2174, 0.1914, 0.395], ["Al", 0.1232, 0.673, 0.6063], ["O", 0.7286, 0.7442, 0.9073]]}, "run_times": ["r²SCAN and HSE06 on the channel's crystal in our DFT code (4 atoms): 11 s on 16 vCPUs (Intel Xeon).", "melt and quench of the insulator on the channel with PET-MAD, 10 runs (307 atoms): 902 to 2,682 s each on 16 vCPUs (AMD EPYC, Intel Xeon).", "r²SCAN relaxation of the stack in our DFT code, 10 runs (397 atoms): 417 to 800 s each on 16 vCPUs (AMD EPYC, Intel Xeon).", "melt, quench and vibrations of the glass with PET-MAD, on its energy's gradient, 6 runs (117 atoms): 2,584 to 2,956 s each on 4 vCPUs (Intel Xeon).", "r²SCAN relaxation of the glass in our DFT code, 6 runs (117 atoms): 108 to 408 s each on 16 vCPUs (AMD EPYC, Intel Xeon).", "levels of the glass in our DFT code, once with HSE06 and twice with dielectric-dependent PBE0, 6 runs (117 atoms): 160 to 321 s each on 16 vCPUs (AMD EPYC, Intel Xeon)."]}